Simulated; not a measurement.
{"defect": "a vacancy of O", "place": "9.6 Å from the electrode's outer plane at interface 1, in the monoclinic HfO₂", "stack": "monoclinic HfO₂(010) between TiN(001) electrodes with 7.5 more O per nm²", "series": ["A vacancy of O (4-fold in the interior), in a stack of monoclinic HfO₂(010) between TiN(001) electrodes with 7.5 more O per nm², by its depth"], "model": "The clean cell has 304 atoms and an area of 107 Å², with sides of 10.6 and 10.7 Å. It repeats the electrode and the oxide with no vacuum, so it's a shorted capacitor with two interfaces, whose outer planes of metal are 21.9 Å apart. The electrode is 5 atomic planes of rock-salt TiN(001). It's strained by +2.5% and −3.0% in the plane, to fit the oxide, which has r²SCAN's lattice. The oxide has 8 O atoms beyond its formula for each interface. From interface 1 to 2, its planes of 8 cations have 16, 16, 16, 16, 16, 16, 16 and 16 O atoms before, between and after them. The learned potential PET-MAD annealed its faces from 2200 K, with springs that kept the electrode whole and the layers from mixing. r²SCAN took the lowest of 3 such stacks, tried 14 local disturbances on it (none of the last round lowered it by over 0.06 eV), and relaxed its atoms and period. It is one model, and a real interface has many structures.", "method": "Plane-wave PAW DFT, with waves that fade out about a cutoff of 510 eV and end at 561, a shifted 2×2×1 k-mesh and 0.2 eV of Gaussian smearing, extrapolated to none. The meta-GGA r²SCAN and the screened hybrid HSE06 each relaxed all the atoms, and the meta-GGA LAK is a single point on r²SCAN's structures. Each functional's last run had a search for lower electronic states, and a free spin unless a note says otherwise. A hybrid gives the oxide the widest gap of these, and is the least suited to the metal. The learned potential PET-MAD relaxed 11 starts at this site. r²SCAN relaxed 2 of the resulting forms and the unrelaxed site, and then the lowest with its ions moved as for a higher and a lower charge. HSE06 began from r²SCAN's lowest, from any near rival of another charge, from the unrelaxed site, and with those moves if a level lay near the Fermi level. Before r²SCAN's lowest form was chosen, another learned potential relaxed 64 distortions of the best so far, which gave no new form to try. The lattice is the clean stack's. Every formation energy includes r²SCAN's step to a 4×4×1 mesh, which is −0.04 eV. The oxide's band edges are its bulk's in the same functional, lined up by the potential at its inner atoms. The cell is neutral, so any charge on the defect comes from the electrodes, whose Fermi level sets it. Every value is for this cell's 9.4 × 10¹³ defects per cm², with no correction to a lone defect. Inside the oxide that density favours smaller charges, lowers a positive defect's levels and raises a negative one's. No value has vibrations or temperature.", "known_errors": "Against 10 measured barriers for electrons, in stacks with stoichiometric interfaces, HSE06 was 1.34 eV off on average (42% of their size), mostly too low. That failed our check, as it did no better between like cases than predicting no change. Against 8 measured barriers for electrons, in stacks with oxidised interfaces, HSE06 was 0.80 eV off on average (25% of their size), mostly too low. That failed our check, as it did no better between like cases than predicting no change. A defect's shift of the barrier had the measured sign in 9 of 9 cases in HSE06, as a median over sites, though 7 of those medians were under 0.1 eV. No formation energy or size of a shift was checked. Where this model's barriers differ from a real gate's, a defect inside the oxide can take another charge there, and its energy differs by about its charge times that. In r²SCAN, doubling the cell's area (at one k-point) lowered the formation energies of charged defects inside the oxide by 0.07 to 0.21 eV in HfO₂ (four cases, averaging 3.5% of their mean size) and by 0.4 to 0.5 eV in SiO₂ (three, 23%). It moved two in amorphous Al₂O₃ by −0.1 and +0.7 eV, the second of which had rebuilt the small cell's glass, and two at an interface by up to 0.06 eV. A harder search, from other random starts, agreed within 0.02 eV in 22 of 23 sampled cases, and lowered one O vacancy in a glass by 1.4 eV (23%). Both used only PET-MAD. Further starts from another learned potential lowered 5 of 50 cases by over 0.1 eV, by a median of 0.4 eV (19%) and up to 4.8, and the method says whether this case had those. No search annealed, so a lower form can still be missed, above all in a glass.", "notes": ["In HSE06 charge +2 is only 0.21 eV higher, and may well be the lower for a lone defect.", "In HSE06 charge 0 is only 0.04 eV higher.", "In r²SCAN charge +2 is only 0.19 eV higher, and may well be the lower for a lone defect."], "conventions": "A formation energy exchanges atoms with O₂ molecules. Edges and peaks count from the Fermi level, and the near atoms' places from the defect, with z rising through the oxide from interface 1 to 2. The barrier runs from the Fermi level to the oxide's conduction edge, and HSE06's is for its own relaxed stack. The bands' shift fades towards a far electrode because the two are shorted. A peak is one in the density of Kohn–Sham states on the oxide's atoms near the defect, between −5 and +2.8 eV, and isn't a charge transition level. An orbital of both spins that lay wholly on those atoms would count as two states. The defect's charge state counts from the clean site, and is inferred from the count of electrons, the spin and the electrode's gain of Bader electrons, where those agree. Other charge states are given if they were found within 0.7 eV in r²SCAN, or 0.35 in HSE06. The electrode's gain is a tenth to four fifths of the charge, since the oxide's polarisation offsets part of it, and its outer layer can take part. The energy of moving this site's O atom elsewhere is the vacancy's formation energy plus that of the O in its new place, in a separate cell with r²SCAN's structure, so the two don't interact. A negative scavenging energy means that the electrode's interior would take it. An O that is added at the interface often takes another's site and pushes that one along it or into the oxide, so its energy depends on this model's structure.", "the_site_in_the_clean_stack_in_r²SCAN": [{"atom": "O190", "bonds_angstrom": ["Hf 2.12", "Hf 2.16", "Hf 2.24", "Hf 2.25"], "bader_charge": -1.39}], "formation_energy_eV": {"HSE06": 6.4, "LAK": 6.58, "r²SCAN": 6.53}, "inferred_charge_state": {"HSE06": "+1", "LAK": "+1", "r²SCAN": "+1"}, "other_charge_states_found_eV_higher": {"HSE06": {"+2": 0.21, "0": 0.04}, "LAK": {"+2": 0.35}, "r²SCAN": {"+2": 0.19}}, "scavenging_energies_eV": {"on an inner site of the electrode's N, which is pushed towards the interface or into it": {"HSE06": 5.83, "LAK": 6.0, "r²SCAN": 5.83}, "in a vacancy of N that the electrode already has": {"HSE06": 1.66, "LAK": 1.39, "r²SCAN": 1.34}}, "moving_its_O_to_the_nearer_interface_eV": {"HSE06": 4.13, "LAK": 4.32, "r²SCAN": 4.22}, "electron_barrier_of_the_clean_interface_eV": {"HSE06": 2.16, "LAK": 2.04, "r²SCAN": 1.93}, "agreement_of_the_functionals": {"formation_energy": "the same sign in all, with a spread of 0.18 eV, or 3% of its mean size"}, "relaxed_structure": {"HSE06": {"bonds_angstrom": {"Hf178": {"O161": 2.01, "O186": 2.06, "O174": 2.08, "O168": 2.1, "O172": 2.19, "O194": 2.24}, "Hf204": {"O212": 2.01, "O188": 2.03, "O200": 2.1, "O216": 2.12, "O220": 2.22, "O194": 2.23}, "Hf183": {"O175": 2.01, "O200": 2.04, "O172": 2.09, "O187": 2.1, "O193": 2.15, "O167": 2.19}, "Hf205": {"O221": 1.97, "O197": 2.05, "O209": 2.12, "O193": 2.12, "O220": 2.13, "O215": 2.23}}, "distances_across_the_vacancy_angstrom": {"Hf204–Hf183": {"now": 3.56, "clean": 3.43}, "Hf178–Hf204": {"now": 3.56, "clean": 3.44}, "Hf183–Hf205": {"now": 3.61, "clean": 3.45}, "Hf204–Hf205": {"now": 3.61, "clean": 3.47}, "Hf178–Hf183": {"now": 3.7, "clean": 3.54}, "Hf178–Hf205": {"now": 4.18, "clean": 4.01}}, "largest_move_of_a_host_atom_angstrom": {"within 5 Å": 0.19, "beyond": 0.07}, "near_atoms_angstrom": {"Hf178": [1.33, 0.92, -1.52], "Hf204": [1.27, -1.42, 1.16], "Hf183": [-1.48, -1.45, -1.1], "Hf205": [-1.42, 0.93, 1.62], "O172": [-0.16, -0.43, -2.37], "O200": [-0.47, -2.35, 0.43], "O193": [-2.55, -0.01, 0.08], "O194": [2.6, 0.01, 0.09], "O220": [-0.16, -0.49, 2.58], "O197": [-1.27, 2.56, 0.38], "O186": [1.37, 2.58, -0.31], "O209": [0.31, 1.96, 2.28], "O188": [2.17, -2.44, -0.35], "O161": [0.26, 1.99, -2.85], "O168": [2.49, -0.51, -2.55], "O216": [2.5, -0.5, 2.61], "O167": [-2.82, -0.5, -2.55], "O215": [-2.83, -0.48, 2.62], "O212": [1.22, -3.11, 2.24], "O187": [-3.17, -2.46, -0.36], "O175": [-1.46, -3.11, -2.22], "O174": [2.94, 1.99, -2.28], "O221": [-2.35, 1.98, 3.01]}}, "r²SCAN": {"bonds_angstrom": {"Hf178": {"O161": 2.01, "O186": 2.06, "O174": 2.08, "O168": 2.11, "O172": 2.19, "O194": 2.23}, "Hf204": {"O212": 2.01, "O188": 2.03, "O200": 2.11, "O216": 2.12, "O220": 2.22, "O194": 2.23}, "Hf183": {"O175": 2.01, "O200": 2.03, "O172": 2.09, "O187": 2.11, "O193": 2.15, "O167": 2.19}, "Hf205": {"O221": 1.97, "O197": 2.05, "O193": 2.12, "O220": 2.12, "O209": 2.12, "O215": 2.23}}, "distances_across_the_vacancy_angstrom": {"Hf204–Hf183": {"now": 3.54, "clean": 3.42}, "Hf178–Hf204": {"now": 3.54, "clean": 3.43}, "Hf183–Hf205": {"now": 3.6, "clean": 3.45}, "Hf204–Hf205": {"now": 3.6, "clean": 3.47}, "Hf178–Hf183": {"now": 3.69, "clean": 3.53}, "Hf178–Hf205": {"now": 4.16, "clean": 4.01}}, "largest_move_of_a_host_atom_angstrom": {"within 5 Å": 0.18, "beyond": 0.08}}}, "other_minima_without_the_electronic_search": {"HSE06": [{"eV_higher": 0.04}, {"eV_higher": 0.21}], "r²SCAN": [{"eV_higher": 0.19}]}, "electrons": {"HSE06": {"oxide_edges_nearest_the_defect_in_the_clean_stack_eV": {"valence": -3.52, "conduction": 2.16}, "those_edges_as_the_layer_of_defects_shifts_them_eV": {"valence": -3.87, "conduction": 1.82}, "peaks_that_it_adds_in_that_gap": [{"eV": -1.23, "state": "filled", "states_on_the_near_atoms": 0.9, "mostly_on": ["Hf204", "Hf178", "Hf205"]}, {"eV": 0.8, "state": "empty", "states_on_the_near_atoms": 0.9, "mostly_on": ["Hf204", "Hf178", "Hf183", "Hf205"]}], "bader_electrons_gained_by_the_electrode": 0.39, "bader_charges": {"Hf178": 2.6, "Hf204": 2.41, "Hf183": 2.7, "Hf205": 2.67}, "their_changes_from_the_clean_stack": {"Hf178": -0.17, "Hf204": -0.36, "Hf183": -0.07, "Hf205": -0.1}, "spin_on_the_near_atoms_muB": 0.9, "shift_of_the_oxide's_bands_eV_by_distance_from_that_interface": {"4 Å": -0.16, "8 Å": -0.3, "12 Å": -0.32, "15 Å": -0.24, "18 Å": -0.13}}, "LAK": {"oxide_edges_nearest_the_defect_in_the_clean_stack_eV": {"valence": -2.76, "conduction": 2.04}, "those_edges_as_the_layer_of_defects_shifts_them_eV": {"valence": -3.11, "conduction": 1.7}, "peaks_that_it_adds_in_that_gap": [{"eV": -1.02, "state": "filled", "states_on_the_near_atoms": 0.9, "mostly_on": ["Hf204", "Hf178", "Hf205"]}, {"eV": 0.61, "state": "empty", "states_on_the_near_atoms": 0.9, "mostly_on": ["Hf204", "Hf178", "Hf205", "Hf183"]}], "bader_electrons_gained_by_the_electrode": 0.37, "bader_charges": {"Hf178": 2.59, "Hf204": 2.41, "Hf183": 2.71, "Hf205": 2.67}, "their_changes_from_the_clean_stack": {"Hf178": -0.19, "Hf204": -0.37, "Hf183": -0.07, "Hf205": -0.1}, "spin_on_the_near_atoms_muB": 0.89, "shift_of_the_oxide's_bands_eV_by_distance_from_that_interface": {"4 Å": -0.15, "8 Å": -0.29, "12 Å": -0.32, "15 Å": -0.24, "18 Å": -0.12}}, "r²SCAN": {"oxide_edges_nearest_the_defect_in_the_clean_stack_eV": {"valence": -2.65, "conduction": 1.93}, "those_edges_as_the_layer_of_defects_shifts_them_eV": {"valence": -2.98, "conduction": 1.6}, "peaks_that_it_adds_in_that_gap": [{"eV": -0.83, "state": "filled", "states_on_the_near_atoms": 0.9, "mostly_on": ["Hf204", "Hf178", "Hf205"]}, {"eV": 0.62, "state": "empty", "states_on_the_near_atoms": 0.9, "mostly_on": ["Hf204", "Hf178", "Hf183", "Hf205"]}], "bader_electrons_gained_by_the_electrode": 0.35, "bader_charges": {"Hf178": 2.55, "Hf204": 2.38, "Hf183": 2.65, "Hf205": 2.62}, "their_changes_from_the_clean_stack": {"Hf178": -0.18, "Hf204": -0.35, "Hf183": -0.07, "Hf205": -0.1}, "spin_on_the_near_atoms_muB": 0.89, "shift_of_the_oxide's_bands_eV_by_distance_from_that_interface": {"4 Å": -0.15, "8 Å": -0.28, "12 Å": -0.31, "15 Å": -0.23, "18 Å": -0.12}}}, "run_times": ["search of the defect's forms with the learned potential PET-MAD, 5 runs (303 to 305 atoms): 111 to 719 s each on 16 vCPUs (AMD EPYC, Intel Xeon).", "relaxation with r²SCAN, 19 runs (303 to 305 atoms): 142 to 1,167 s each on 16 vCPUs (AMD EPYC, Intel Xeon).", "single point with r²SCAN, 12 runs (303 to 305 atoms): 286 to 3,768 s each on 32 vCPUs (AMD EPYC, AMD EPYC 9755).", "relaxation with r²SCAN, 5 runs (303 atoms): 682 to 3,198 s each on 32 vCPUs (AMD EPYC, AMD EPYC 9755, Intel Xeon).", "relaxations with a learned potential, and not DFT, 5 runs (303 to 305 atoms): 11 to 15 s each on one shared H100.", "single point with r²SCAN (303 atoms): 2,564 s on 60 vCPUs (Intel Xeon).", "single point with HSE06, 6 runs (303 to 305 atoms): 528 to 1,421 s each on one H200.", "relaxation with HSE06 (304 atoms): 57 s on one H200.", "relaxation with HSE06, 6 runs (303 atoms): 1,941 to 5,453 s each on 60 vCPUs (AMD EPYC, Intel Xeon).", "single point with HSE06, 3 runs (303 atoms): 345 to 571 s each on one H100.", "run in the DFT code that needed a larger machine, 2 runs (303 atoms): 1,399 to 1,798 s each on 60 vCPUs (AMD EPYC).", "single point with LAK, 7 runs (303 to 305 atoms): 719 to 3,757 s each on 32 vCPUs (AMD EPYC, AMD EPYC 9755).", "survey of an interstitial's places with the learned potential PET-MAD, 2 runs (305 atoms): 151 to 226 s each on 16 vCPUs (Intel Xeon).", "single point with PBEsol, 5 runs (303 to 305 atoms): 434 to 1,113 s each on 32 vCPUs (AMD EPYC, Intel Xeon)."]}